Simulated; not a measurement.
{"formula": "LiSmP4O12", "space_group": "C2/c", "property": "infrared spectrum", "method": {"name": "r²SCAN, from the harmonic vibrations at Γ and the Born charges", "program": "our DFT code", "known_error": "In our tests of r²SCAN on 200 measured infrared and Raman lines of 41 crystals, half of the frequencies were within 1.6% and nine in ten within 7%, soft ones worst, but no intensity was compared with a measurement; none of those tests used our PAW files with 4f in the core."}, "notes": ["By symmetry, the optical modes are 26Ag + 28Bg, seen in Raman spectra alone; and 25Au + 26Bu, seen in infrared spectra alone.", "Only a few kinds of bond are examined in naming a mode's motion, so it may also stretch others.", "The lines are at their harmonic, transverse frequencies. Stability away from Γ wasn't calculated. Intensities are areas, averaged over directions and for a mole of the formula as it's written. A relative one has the largest as 100, and is null where symmetry forbids the line. Brackets give the direction of the field that is absorbed. Only the main shares of the kinetic energy are given.", "The remaining notes are on the crystal's structure and ground state.", "Sm is calculated as trivalent, with its 4f electrons held in the core, so their moment and levels are left out. Its PAW file is pslibrary's, regenerated with an added f projector that was set by agreement with VASP.", "Sm's empty 4f level may really lie below the conduction band, and narrow the gap.", "The gap in r²SCAN is usually too narrow, unless a real 4f level lies inside it."], "caution": "Some of these results are doubtful; see the notes after them.", "values": {"infrared_active_lines": 51, "strongest_line_cm-1": 1030, "its_intensity_km_per_mol": 2713, "total_intensity_km_per_mol": 13420, "highest_polar_longitudinal_frequency_cm-1": 1336, "lines": [{"frequency_cm-1": 69, "symmetry": "Bg", "relative_intensity": null, "raman_active": true, "kinetic_energy": "Sm 57%, O 28%"}, {"frequency_cm-1": 79, "symmetry": "Ag", "relative_intensity": null, "raman_active": true, "kinetic_energy": "O 44%, Sm 32%, P 23%"}, {"frequency_cm-1": 88, "symmetry": "Bg", "relative_intensity": null, "raman_active": true, "kinetic_energy": "O 58%, P 29%"}, {"frequency_cm-1": 97, "symmetry": "Bu (⊥ b)", "relative_intensity": 0, "raman_active": false, "kinetic_energy": "O 75%"}, {"frequency_cm-1": 110, "symmetry": "Bg", "relative_intensity": null, "raman_active": true, "kinetic_energy": "O 58%, Sm 36%"}, {"frequency_cm-1": 115, "symmetry": "Ag", "relative_intensity": null, "raman_active": true, "kinetic_energy": "O 75%, P 22%"}, {"frequency_cm-1": 122, "symmetry": "Bg", "relative_intensity": null, "raman_active": true, "kinetic_energy": "O 70%"}, {"frequency_cm-1": 125, "symmetry": "Ag", "relative_intensity": null, "raman_active": true, "kinetic_energy": "Sm 49%, O 33%, P 17%"}, {"frequency_cm-1": 129, "symmetry": "Au (∥ b)", "relative_intensity": 1, "raman_active": false, "kinetic_energy": "O 56%, Sm 24%, P 19%"}, {"frequency_cm-1": 131, "symmetry": "Bg", "relative_intensity": null, "raman_active": true, "kinetic_energy": "O 63%, P 25%"}, {"frequency_cm-1": 135, "symmetry": "Bu (⊥ b)", "relative_intensity": 1, "raman_active": false, "kinetic_energy": "O 81%"}, {"frequency_cm-1": 150, "symmetry": "Bu (⊥ b)", "relative_intensity": 1, "raman_active": false, "kinetic_energy": "O 64%, Sm 20%"}, {"frequency_cm-1": 151, "symmetry": "Ag", "relative_intensity": null, "raman_active": true, "kinetic_energy": "O 79%, P 17%"}, {"frequency_cm-1": 153, "symmetry": "Au (∥ b)", "relative_intensity": 2, "raman_active": false, "kinetic_energy": "O 48%, Sm 30%, P 22%"}, {"frequency_cm-1": 164, "symmetry": "Au (∥ b)", "relative_intensity": 2, "raman_active": false, "kinetic_energy": "O 70%, P 21%"}, {"frequency_cm-1": 164, "symmetry": "Bu (⊥ b)", "relative_intensity": 6, "raman_active": false, "kinetic_energy": "Sm 40%, O 39%, P 20%"}, {"frequency_cm-1": 167, "symmetry": "Bg", "relative_intensity": null, "raman_active": true, "kinetic_energy": "O 61%, P 22%"}, {"frequency_cm-1": 171, "symmetry": "Au (∥ b)", "relative_intensity": 0, "raman_active": false, "kinetic_energy": "O 81%, P 16%"}, {"frequency_cm-1": 174, "symmetry": "Bu (⊥ b)", "relative_intensity": 3, "raman_active": false, "kinetic_energy": "Sm 46%, O 40%"}, {"frequency_cm-1": 182, "symmetry": "Bg", "relative_intensity": null, "raman_active": true, "kinetic_energy": "O 51%, Sm 31%, P 17%"}, {"frequency_cm-1": 186, "symmetry": "Ag", "relative_intensity": null, "raman_active": true, "kinetic_energy": "O 63%, P 35%"}, {"frequency_cm-1": 194, "symmetry": "Bu (⊥ b)", "relative_intensity": 0, "raman_active": false, "kinetic_energy": "O 86%"}, {"frequency_cm-1": 198, "symmetry": "Ag", "relative_intensity": null, "raman_active": true, "kinetic_energy": "O 80%, P 15%"}, {"frequency_cm-1": 201, "symmetry": "Au (∥ b)", "relative_intensity": 0, "raman_active": false, "kinetic_energy": "O 78%, P 21%"}, {"frequency_cm-1": 209, "symmetry": "Bg", "relative_intensity": null, "raman_active": true, "kinetic_energy": "O 73%"}, {"frequency_cm-1": 220, "symmetry": "Au (∥ b)", "relative_intensity": 0, "raman_active": false, "kinetic_energy": "O 88%"}, {"frequency_cm-1": 220, "symmetry": "Ag", "relative_intensity": null, "raman_active": true, "kinetic_energy": "O 88%"}, {"frequency_cm-1": 263, "symmetry": "Bg", "relative_intensity": null, "raman_active": true, "kinetic_energy": "O 75%"}, {"frequency_cm-1": 277, "symmetry": "Bu (⊥ b)", "relative_intensity": 5, "raman_active": false, "kinetic_energy": "O 75%"}, {"frequency_cm-1": 280, "symmetry": "Ag", "relative_intensity": null, "raman_active": true, "kinetic_energy": "O 87%"}, {"frequency_cm-1": 282, "symmetry": "Au (∥ b)", "relative_intensity": 0, "raman_active": false, "kinetic_energy": "O 88%"}, {"frequency_cm-1": 307, "symmetry": "Bu (⊥ b)", "relative_intensity": 6, "raman_active": false, "kinetic_energy": "O 85%"}, {"frequency_cm-1": 309, "symmetry": "Bg", "relative_intensity": null, "raman_active": true, "kinetic_energy": "O 73%, Li 24%"}, {"frequency_cm-1": 315, "symmetry": "Bg", "relative_intensity": null, "raman_active": true, "kinetic_energy": "O 81%"}, {"frequency_cm-1": 319, "symmetry": "Ag", "relative_intensity": null, "raman_active": true, "kinetic_energy": "O 84%"}, {"frequency_cm-1": 322, "symmetry": "Au (∥ b)", "relative_intensity": 0, "raman_active": false, "kinetic_energy": "O 94%"}, {"frequency_cm-1": 334, "symmetry": "Bu (⊥ b)", "relative_intensity": 4, "raman_active": false, "kinetic_energy": "O 67%, Li 21%"}, {"frequency_cm-1": 335, "symmetry": "Ag", "relative_intensity": null, "raman_active": true, "kinetic_energy": "O 89%"}, {"frequency_cm-1": 335, "symmetry": "Au (∥ b)", "relative_intensity": 1, "raman_active": false, "kinetic_energy": "O 75%"}, {"frequency_cm-1": 343, "symmetry": "Bu (⊥ b)", "relative_intensity": 7, "raman_active": false, "kinetic_energy": "O 69%, Li 20%"}, {"frequency_cm-1": 355, "symmetry": "Bg", "relative_intensity": null, "raman_active": true, "kinetic_energy": "O 48%, Li 38%"}, {"frequency_cm-1": 358, "symmetry": "Au (∥ b)", "relative_intensity": 0, "raman_active": false, "kinetic_energy": "O 80%"}, {"frequency_cm-1": 382, "symmetry": "Ag", "relative_intensity": null, "raman_active": true, "kinetic_energy": "O 79%, P 20%"}, {"frequency_cm-1": 387, "symmetry": "Au (∥ b)", "relative_intensity": 0, "raman_active": false, "kinetic_energy": "O 85%"}, {"frequency_cm-1": 387, "symmetry": "Bu (⊥ b)", "relative_intensity": 3, "raman_active": false, "kinetic_energy": "Li 55%, O 41%"}, {"frequency_cm-1": 391, "symmetry": "Bg", "relative_intensity": null, "raman_active": true, "kinetic_energy": "O 54%, Li 41%"}, {"frequency_cm-1": 394, "symmetry": "Bu (⊥ b)", "relative_intensity": 9, "raman_active": false, "kinetic_energy": "O 61%, Li 25%"}, {"frequency_cm-1": 398, "symmetry": "Bg", "relative_intensity": null, "raman_active": true, "kinetic_energy": "O 66%, Li 23%"}, {"frequency_cm-1": 400, "symmetry": "Ag", "relative_intensity": null, "raman_active": true, "kinetic_energy": "O 84%"}, {"frequency_cm-1": 415, "symmetry": "Ag", "relative_intensity": null, "raman_active": true, "kinetic_energy": "O 74%, P 17%"}, {"frequency_cm-1": 428, "symmetry": "Bu (⊥ b)", "relative_intensity": 7, "raman_active": false, "kinetic_energy": "O 81%"}, {"frequency_cm-1": 433, "symmetry": "Au (∥ b)", "relative_intensity": 4, "raman_active": false, "kinetic_energy": "O 70%, P 29%"}, {"frequency_cm-1": 434, "symmetry": "Bg", "relative_intensity": null, "raman_active": true, "kinetic_energy": "O 93%"}, {"frequency_cm-1": 448, "symmetry": "Bg", "relative_intensity": null, "raman_active": true, "kinetic_energy": "O 49%, P 27%, Li 24%"}, {"frequency_cm-1": 453, "symmetry": "Ag", "relative_intensity": null, "raman_active": true, "kinetic_energy": "O 52%, Li 29%, P 18%"}, {"frequency_cm-1": 453, "symmetry": "Bu (⊥ b)", "relative_intensity": 5, "raman_active": false, "kinetic_energy": "O 52%, P 30%, Li 18%"}, {"frequency_cm-1": 465, "symmetry": "Au (∥ b)", "relative_intensity": 3, "raman_active": false, "kinetic_energy": "O 47%, Li 40%"}, {"frequency_cm-1": 473, "symmetry": "Au (∥ b)", "relative_intensity": 0, "raman_active": false, "kinetic_energy": "O 66%, P 30%"}, {"frequency_cm-1": 475, "symmetry": "Ag", "relative_intensity": null, "raman_active": true, "kinetic_energy": "O 57%, P 38%"}, {"frequency_cm-1": 497, "symmetry": "Bu (⊥ b)", "relative_intensity": 17, "raman_active": false, "kinetic_energy": "O 69%, P 28%"}, {"frequency_cm-1": 507, "symmetry": "Bg", "relative_intensity": null, "raman_active": true, "kinetic_energy": "O 60%, P 35%"}, {"frequency_cm-1": 508, "symmetry": "Bu (⊥ b)", "relative_intensity": 1, "raman_active": false, "kinetic_energy": "O 59%, P 33%"}, {"frequency_cm-1": 512, "symmetry": "Au (∥ b)", "relative_intensity": 44, "raman_active": false, "kinetic_energy": "O 55%, P 23%, Li 22%"}, {"frequency_cm-1": 524, "symmetry": "Bg", "relative_intensity": null, "raman_active": true, "kinetic_energy": "O 90%"}, {"frequency_cm-1": 526, "symmetry": "Ag", "relative_intensity": null, "raman_active": true, "kinetic_energy": "O 55%, P 24%, Li 21%"}, {"frequency_cm-1": 540, "symmetry": "Bu (⊥ b)", "relative_intensity": 5, "raman_active": false, "kinetic_energy": "O 86%"}, {"frequency_cm-1": 563, "symmetry": "Bg", "relative_intensity": null, "raman_active": true, "kinetic_energy": "O 64%, P 26%"}, {"frequency_cm-1": 572, "symmetry": "Au (∥ b)", "relative_intensity": 7, "raman_active": false, "kinetic_energy": "O 70%, P 29%"}, {"frequency_cm-1": 575, "symmetry": "Ag", "relative_intensity": null, "raman_active": true, "kinetic_energy": "O 71%, P 25%"}, {"frequency_cm-1": 592, "symmetry": "Bu (⊥ b)", "relative_intensity": 0, "raman_active": false, "kinetic_energy": "O 67%, P 31%"}, {"frequency_cm-1": 592, "symmetry": "Ag", "relative_intensity": null, "raman_active": true, "kinetic_energy": "O 81%, P 17%"}, {"frequency_cm-1": 595, "symmetry": "Bg", "relative_intensity": null, "raman_active": true, "kinetic_energy": "O 68%, P 30%"}, {"frequency_cm-1": 596, "symmetry": "Au (∥ b)", "relative_intensity": 0, "raman_active": false, "kinetic_energy": "O 80%, P 18%"}, {"frequency_cm-1": 679, "symmetry": "Au (∥ b)", "relative_intensity": 0, "raman_active": false, "kinetic_energy": "O 63%, P 36%"}, {"frequency_cm-1": 693, "symmetry": "Ag", "relative_intensity": null, "raman_active": true, "kinetic_energy": "O 64%, P 36%"}, {"frequency_cm-1": 721, "symmetry": "Bg", "relative_intensity": null, "raman_active": true, "kinetic_energy": "P 56%, O 44%"}, {"frequency_cm-1": 727, "symmetry": "Bu (⊥ b)", "relative_intensity": 4, "raman_active": false, "kinetic_energy": "P 53%, O 47%"}, {"frequency_cm-1": 749, "symmetry": "Bu (⊥ b)", "relative_intensity": 7, "raman_active": false, "kinetic_energy": "O 52%, P 47%"}, {"frequency_cm-1": 767, "symmetry": "Bg", "relative_intensity": null, "raman_active": true, "kinetic_energy": "O 57%, P 42%"}, {"frequency_cm-1": 796, "symmetry": "Ag", "relative_intensity": null, "raman_active": true, "kinetic_energy": "P 75%, O 25%", "motion": "stretches P–O"}, {"frequency_cm-1": 807, "symmetry": "Au (∥ b)", "relative_intensity": 2, "raman_active": false, "kinetic_energy": "P 72%, O 28%", "motion": "stretches P–O"}, {"frequency_cm-1": 916, "symmetry": "Ag", "relative_intensity": null, "raman_active": true, "kinetic_energy": "O 86%", "motion": "stretches P–O"}, {"frequency_cm-1": 916, "symmetry": "Au (∥ b)", "relative_intensity": 56, "raman_active": false, "kinetic_energy": "O 87%", "motion": "stretches P–O"}, {"frequency_cm-1": 1002, "symmetry": "Bu (⊥ b)", "relative_intensity": 15, "raman_active": false, "kinetic_energy": "O 78%, P 22%", "motion": "stretches P–O"}, {"frequency_cm-1": 1007, "symmetry": "Bg", "relative_intensity": null, "raman_active": true, "kinetic_energy": "O 79%, P 21%", "motion": "stretches P–O"}, {"frequency_cm-1": 1030, "symmetry": "Bu (⊥ b)", "relative_intensity": 100, "raman_active": false, "kinetic_energy": "O 77%, P 23%", "motion": "stretches P–O"}, {"frequency_cm-1": 1042, "symmetry": "Bg", "relative_intensity": null, "raman_active": true, "kinetic_energy": "O 73%, P 27%", "motion": "stretches P–O"}, {"frequency_cm-1": 1068, "symmetry": "Au (∥ b)", "relative_intensity": 0, "raman_active": false, "kinetic_energy": "O 97%", "motion": "stretches P–O"}, {"frequency_cm-1": 1068, "symmetry": "Ag", "relative_intensity": null, "raman_active": true, "kinetic_energy": "O 98%", "motion": "stretches P–O"}, {"frequency_cm-1": 1075, "symmetry": "Au (∥ b)", "relative_intensity": 22, "raman_active": false, "kinetic_energy": "O 72%, P 28%", "motion": "stretches P–O"}, {"frequency_cm-1": 1080, "symmetry": "Ag", "relative_intensity": null, "raman_active": true, "kinetic_energy": "O 71%, P 29%", "motion": "stretches P–O"}, {"frequency_cm-1": 1099, "symmetry": "Bg", "relative_intensity": null, "raman_active": true, "kinetic_energy": "O 78%, P 22%", "motion": "stretches P–O"}, {"frequency_cm-1": 1104, "symmetry": "Bu (⊥ b)", "relative_intensity": 6, "raman_active": false, "kinetic_energy": "O 77%, P 22%", "motion": "stretches P–O"}, {"frequency_cm-1": 1118, "symmetry": "Bu (⊥ b)", "relative_intensity": 12, "raman_active": false, "kinetic_energy": "O 79%, P 21%", "motion": "stretches P–O"}, {"frequency_cm-1": 1126, "symmetry": "Bg", "relative_intensity": null, "raman_active": true, "kinetic_energy": "O 77%, P 23%", "motion": "stretches P–O"}, {"frequency_cm-1": 1158, "symmetry": "Au (∥ b)", "relative_intensity": 0, "raman_active": false, "kinetic_energy": "O 71%, P 29%", "motion": "stretches P–O"}, {"frequency_cm-1": 1175, "symmetry": "Ag", "relative_intensity": null, "raman_active": true, "kinetic_energy": "O 69%, P 31%", "motion": "stretches P–O"}, {"frequency_cm-1": 1218, "symmetry": "Bg", "relative_intensity": null, "raman_active": true, "kinetic_energy": "O 56%, P 44%", "motion": "stretches P–O"}, {"frequency_cm-1": 1221, "symmetry": "Bu (⊥ b)", "relative_intensity": 8, "raman_active": false, "kinetic_energy": "O 56%, P 44%", "motion": "stretches P–O"}, {"frequency_cm-1": 1226, "symmetry": "Ag", "relative_intensity": null, "raman_active": true, "kinetic_energy": "O 57%, P 43%", "motion": "stretches P–O"}, {"frequency_cm-1": 1241, "symmetry": "Bu (⊥ b)", "relative_intensity": 90, "raman_active": false, "kinetic_energy": "O 54%, P 46%", "motion": "stretches P–O"}, {"frequency_cm-1": 1244, "symmetry": "Au (∥ b)", "relative_intensity": 24, "raman_active": false, "kinetic_energy": "O 55%, P 45%", "motion": "stretches P–O"}, {"frequency_cm-1": 1245, "symmetry": "Ag", "relative_intensity": null, "raman_active": true, "kinetic_energy": "O 55%, P 45%", "motion": "stretches P–O"}, {"frequency_cm-1": 1255, "symmetry": "Bg", "relative_intensity": null, "raman_active": true, "kinetic_energy": "O 54%, P 46%", "motion": "stretches P–O"}, {"frequency_cm-1": 1319, "symmetry": "Au (∥ b)", "relative_intensity": 0, "raman_active": false, "kinetic_energy": "O 56%, P 44%", "motion": "stretches P–O"}]}, "structure": {"cell": {"a": 16.391, "b": 7.043, "c": 9.709, "beta": 126.25}, "sites": [["Li", "4e", 0, 0.2042, 0.25], ["Sm", "4e", 0, 0.7017, 0.25], ["P", "8f", 0.1379, 0.0554, 0.1624], ["P", "8f", 0.1476, 0.3455, 0.5967], ["O", "8f", 0.065, 0.0047, 0.2022], ["O", "8f", 0.0724, 0.408, 0.4164], ["O", "8f", 0.1138, 0.2193, 0.0475], ["O", "8f", 0.1294, 0.3858, 0.7266], ["O", "8f", 0.1585, 0.1208, 0.5844], ["O", "8f", 0.2442, 0.083, 0.3443]], "relaxed_in": "r²SCAN", "starting_structure": "a measured one from the Crystallography Open Database"}, "ground_state": {"method": "r²SCAN", "program": "our DFT code", "energy_above_hull_meV_per_atom": 0, "magnetic_order_without_4f_moments": "none"}, "notes_on_the_results": {"notes": ["The second strongest line, at 1241 cm⁻¹, is 90% as strong as the strongest, so a small error could make them change places.", "The Born charges, as means over directions and each element's atoms, are 1.09 for Li, 4.09 for Sm, 3.65 for P and −1.65 for O. A line's dipole needn't follow from the mean Born charges, since their principal values run from −3.40 to −0.89 for O."]}, "run_times": {"this_property": ["Our DFT code, r²SCAN DFPT Γ-point phonons, permittivity and Born charges with their ground state (36 atoms, 24 k-points): 15 min on 16 vCPUs (AMD EPYC)."]}}